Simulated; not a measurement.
{"material": "amorphous Er₀.₅Si₀.₅O₁.₀₇N₀.₄₆ on GaN", "family": "amorphous insulators on GaN and silicon carbide", "design": {"channel": "GaN", "host": "Si", "guest": "Er", "share": 0.5, "nitrogen": 0.3}, "what": "one periodic stack of amorphous Er₀.₅Si₀.₅O₁.₀₇N₀.₄₆ and GaN(0001), with two interfaces", "formula": "Er23Ga120H18N143O55Si23", "method": "Quenched from the melt with the learned potential PET-MAD, and partly relaxed in r²SCAN (our DFT code) with the channel's inner planes held. The barriers use this stack's line-up, HSE06 edges for the channel, and dielectric-dependent PBE0 edges for the vibrating glass. The channel is two mirrored halves, whose backs are capped with hydrogen and face each other across a gap.", "check_against_measurements": {"summary": "Barriers for holes were compared with 18 photoemission values from three groups, mostly of simple oxides on GaN. A change of insulator within one group's values was 0.63 eV off, against 1.03 eV for predicting no change, but among the metal oxides alone it was hardly better than predicting no change. Barriers for electrons failed the same check (1.6 eV off, no better than no change), and oxynitrides, the interface's own dipole and the other properties are unchecked.", "properties": {"barrier for holes": {"bar": "missed, with an error in a change of 0.63 eV, where 0.5 was allowed and predicting no change gives 1.03", "least_change_taken_as_resolved": "0.65 eV"}}, "failed": {"barrier for electrons": "an error in a change of 1.63 eV, against a bar of 0.50 and 1.60 for predicting no change"}}, "known_limit": "Against 12 measured cases on GaN and SiC, ten of this method's conduction edges were within about 0.8 eV, as often high as low. MgO's was about 3 eV too low, and that of an oxide of Al and Ti 1.5 eV too high. So a change in the barrier for electrons between insulators was no better than predicting none. Where our DFT code holds a lanthanide's 4f shell in the core, it uses pslibrary's PAW files with an added f projector. That projector was set by agreement with VASP, so a repeat in VASP isn't wholly independent.", "caveats": ["The learned potential treated Er as Y. DFT has Er with its 4f shell in the core, so the edges leave out any 4f levels.", "By our own rule, a cell is partly crystallised if its cations' strongest Bragg peak is over half a perfect crystal's. Glassy ones have 0.15 to 0.4 of it, and some lie between.", "The hybrid's gaps of these glasses can miss those of real films by about 2 eV either way. Silica's is 9.9 eV against a measured 8.9 (Afanas'ev and Stesmans, 2000), and MgO's barriers on GaN are 2.3 eV for holes and 0.1 for electrons, against a measured 1.2 and 2.8 (Supardan and colleagues, 2019)."], "against_photoemission": "This very pair wasn't compared. In the check's SiO₂ on GaN, the barrier for holes is within 0.1 eV of the median of 2 series of measurements (whose values span 1.2 eV). Nitrogen moves the valence edge, and this design may miss by another amount.", "quench_ps": 13.8, "partly_crystallised": false, "strongest_bragg_peak_of_the_cations": 0.218, "barriers_ev": {"electrons": 2.171, "holes": 0.165}, "r2scan_gap_at_one_k_point_ev": 1.489, "largest_force_left_ev_angstrom": 0.109, "structure_from_learned_potential": {"lattice_angstrom": [[9.567, 5.524, 0.0], [-9.567, 5.524, 0.0], [0.0, 0.0, 46.963]], "sites_fractional": [["Ga", 0.9936, 0.5035, 0.5972], ["Ga", 0.1687, 0.8401, 0.5994], ["Ga", 0.0064, 0.0096, 0.597], ["Ga", 0.1705, 0.347, 0.6025], ["Ga", 0.3311, 0.6705, 0.598], ["Ga", 0.3336, 0.1753, 0.5984], ["Ga", 0.5061, 0.5161, 0.6001], ["Ga", 0.6692, 0.8433, 0.5973], ["Ga", 0.5002, 0.0048, 0.5991], ["Ga", 0.6666, 0.3398, 0.5959], ["Ga", 0.8337, 0.6743, 0.5935], ["Ga", 0.8359, 0.1748, 0.5898], ["N", 0.1627, 0.6719, 0.5836], ["N", 0.3341, 0.0067, 0.5839], ["N", 0.1698, 0.1805, 0.5848], ["N", 0.3366, 0.5049, 0.585], ["N", 0.5011, 0.8394, 0.5845], ["N", 0.5002, 0.3448, 0.5852], ["N", 0.6665, 0.6757, 0.5828], ["N", 0.8381, 0.0079, 0.5838], ["N", 0.6671, 0.1715, 0.583], ["N", 0.8301, 0.5045, 0.5825], ["N", 0.0031, 0.842, 0.5834], ["N", 0.004, 0.3407, 0.5836], ["Ga", 0.1666, 0.6682, 0.5425], ["Ga", 0.3329, 0.0004, 0.5427], ["Ga", 0.1681, 0.1698, 0.543], ["Ga", 0.3338, 0.5001, 0.5433], ["Ga", 0.4995, 0.8339, 0.5427], ["Ga", 0.4989, 0.3351, 0.5429], ["Ga", 0.665, 0.6666, 0.5417], ["Ga", 0.834, 0.999, 0.5413], ["Ga", 0.6645, 0.1664, 0.5411], ["Ga", 0.8334, 0.5, 0.5413], ["Ga", 0.0021, 0.8349, 0.5419], ["Ga", 0.0036, 0.3363, 0.5416], ["N", 0.0, 0.5, 0.5285], ["N", 0.1667, 0.8333, 0.5285], ["N", 0.0, 0.0, 0.5285], ["N", 0.1667, 0.3333, 0.5285], ["N", 0.3333, 0.6667, 0.5285], ["N", 0.3333, 0.1667, 0.5285], ["N", 0.5, 0.5, 0.5285], ["N", 0.6667, 0.8333, 0.5285], ["N", 0.5, 0.0, 0.5285], ["N", 0.6667, 0.3333, 0.5285], ["N", 0.8333, 0.6667, 0.5285], ["N", 0.8333, 0.1667, 0.5285], ["Ga", 0.0, 0.5, 0.4868], ["Ga", 0.1667, 0.8333, 0.4868], ["Ga", 0.0, 0.0, 0.4868], ["Ga", 0.1667, 0.3333, 0.4868], ["Ga", 0.3333, 0.6667, 0.4868], ["Ga", 0.3333, 0.1667, 0.4868], ["Ga", 0.5, 0.5, 0.4868], ["Ga", 0.6667, 0.8333, 0.4868], ["Ga", 0.5, 0.0, 0.4868], ["Ga", 0.6667, 0.3333, 0.4868], ["Ga", 0.8333, 0.6667, 0.4868], ["Ga", 0.8333, 0.1667, 0.4868], ["N", 0.1667, 0.6667, 0.4732], ["N", 0.3333, 1.0, 0.4732], ["N", 0.1667, 0.1667, 0.4732], ["N", 0.3333, 0.5, 0.4732], ["N", 0.5, 0.8333, 0.4732], ["N", 0.5, 0.3333, 0.4732], ["N", 0.6667, 0.6667, 0.4732], ["N", 0.8333, 1.0, 0.4732], ["N", 0.6667, 0.1667, 0.4732], ["N", 0.8333, 0.5, 0.4732], ["N", 0.0, 0.8333, 0.4732], ["N", 1.0, 0.3333, 0.4732], ["Ga", 0.1667, 0.6667, 0.4315], ["Ga", 0.3333, 1.0, 0.4315], ["Ga", 0.1667, 0.1667, 0.4315], ["Ga", 0.3333, 0.5, 0.4315], ["Ga", 0.5, 0.8333, 0.4315], ["Ga", 0.5, 0.3333, 0.4315], ["Ga", 0.6667, 0.6667, 0.4315], ["Ga", 0.8333, 1.0, 0.4315], ["Ga", 0.6667, 0.1667, 0.4315], ["Ga", 0.8333, 0.5, 0.4315], ["Ga", 0.0, 0.8333, 0.4315], ["Ga", 1.0, 0.3333, 0.4315], ["N", 0.0, 0.5, 0.4179], ["N", 0.1667, 0.8333, 0.4179], ["N", 0.0, 0.0, 0.4179], ["N", 0.1667, 0.3333, 0.4179], ["N", 0.3333, 0.6667, 0.4179], ["N", 0.3333, 0.1667, 0.4179], ["N", 0.5, 0.5, 0.4179], ["N", 0.6667, 0.8333, 0.4179], ["N", 0.5, 0.0, 0.4179], ["N", 0.6667, 0.3333, 0.4179], ["N", 0.8333, 0.6667, 0.4179], ["N", 0.8333, 0.1667, 0.4179], ["Ga", 0.0, 0.5, 0.3762], ["Ga", 0.1667, 0.8333, 0.3762], ["Ga", 0.0, 0.0, 0.3762], ["Ga", 0.1667, 0.3333, 0.3762], ["Ga", 0.3333, 0.6667, 0.3762], ["Ga", 0.3333, 0.1667, 0.3762], ["Ga", 0.5, 0.5, 0.3762], ["Ga", 0.6667, 0.8333, 0.3762], ["Ga", 0.5, 0.0, 0.3762], ["Ga", 0.6667, 0.3333, 0.3762], ["Ga", 0.8333, 0.6667, 0.3762], ["Ga", 0.8333, 0.1667, 0.3762], ["N", 0.1667, 0.6667, 0.3626], ["N", 0.3333, 1.0, 0.3626], ["N", 0.1667, 0.1667, 0.3626], ["N", 0.3333, 0.5, 0.3626], ["N", 0.5, 0.8333, 0.3626], ["N", 0.5, 0.3333, 0.3626], ["N", 0.6667, 0.6667, 0.3626], ["N", 0.8333, 1.0, 0.3626], ["N", 0.6667, 0.1667, 0.3626], ["N", 0.8333, 0.5, 0.3626], ["N", 0.0, 0.8333, 0.3626], ["N", 1.0, 0.3333, 0.3626], ["H", 0.3333, 1.0, 0.3409], ["H", 0.1667, 0.1667, 0.3409], ["H", 0.3333, 0.5, 0.3409], ["H", 0.5, 0.8333, 0.3409], ["H", 0.6667, 0.6667, 0.3409], ["H", 0.6667, 0.1667, 0.3409], ["H", 0.8333, 0.5, 0.3409], ["H", 0.0, 0.8333, 0.3409], ["H", 1.0, 0.3333, 0.3409], ["Ga", 0.9878, 0.5094, 0.9992], ["Ga", 0.1668, 0.828, 0.9986], ["Ga", 0.9995, 0.9923, 0.9974], ["Ga", 0.1545, 0.3267, 0.002], ["Ga", 0.3317, 0.6623, 0.0081], ["Ga", 0.3275, 0.1646, 0.003], ["Ga", 0.4964, 0.4948, 0.0002], ["Ga", 0.6703, 0.8282, 0.0007], ["Ga", 0.4988, 0.9935, 0.9984], ["Ga", 0.6621, 0.3319, 0.0032], ["Ga", 0.8436, 0.6588, 0.0016], ["Ga", 0.8288, 0.1625, 0.9953], ["N", 0.1656, 0.6638, 0.014], ["N", 0.3337, 0.9975, 0.0126], ["N", 0.1588, 0.1612, 0.0146], ["N", 0.3276, 0.4936, 0.0148], ["N", 0.5009, 0.8292, 0.0142], ["N", 0.4943, 0.3302, 0.0153], ["N", 0.6692, 0.6598, 0.0121], ["N", 0.8353, 0.0001, 0.0124], ["N", 0.6631, 0.1607, 0.0123], ["N", 0.8232, 0.4885, 0.0185], ["N", 0.0051, 0.8332, 0.0142], ["N", 0.9902, 0.3358, 0.0109], ["Ga", 0.1642, 0.6664, 0.0561], ["Ga", 0.3336, 0.9992, 0.0549], ["Ga", 0.1647, 0.1647, 0.0557], ["Ga", 0.3328, 0.4975, 0.0566], ["Ga", 0.502, 0.8351, 0.0562], ["Ga", 0.4999, 0.3333, 0.0562], ["Ga", 0.6676, 0.6655, 0.0548], ["Ga", 0.8352, 0.0015, 0.0542], ["Ga", 0.6673, 0.1659, 0.0545], ["Ga", 0.8324, 0.4989, 0.0577], ["Ga", 0.0011, 0.8345, 0.0552], ["Ga", 0.9968, 0.3335, 0.0541], ["N", 0.0, 0.5, 0.0689], ["N", 0.1667, 0.8333, 0.0689], ["N", 0.0, 0.0, 0.0689], ["N", 0.1667, 0.3333, 0.0689], ["N", 0.3333, 0.6667, 0.0689], ["N", 0.3333, 0.1667, 0.0689], ["N", 0.5, 0.5, 0.0689], ["N", 0.6667, 0.8333, 0.0689], ["N", 0.5, 0.0, 0.0689], ["N", 0.6667, 0.3333, 0.0689], ["N", 0.8333, 0.6667, 0.0689], ["N", 0.8333, 0.1667, 0.0689], ["Ga", 0.0, 0.5, 0.1106], ["Ga", 0.1667, 0.8333, 0.1106], ["Ga", 0.0, 0.0, 0.1106], ["Ga", 0.1667, 0.3333, 0.1106], ["Ga", 0.3333, 0.6667, 0.1106], ["Ga", 0.3333, 0.1667, 0.1106], ["Ga", 0.5, 0.5, 0.1106], ["Ga", 0.6667, 0.8333, 0.1106], ["Ga", 0.5, 0.0, 0.1106], ["Ga", 0.6667, 0.3333, 0.1106], ["Ga", 0.8333, 0.6667, 0.1106], ["Ga", 0.8333, 0.1667, 0.1106], ["N", 0.1667, 0.6667, 0.1242], ["N", 0.3333, 1.0, 0.1242], ["N", 0.1667, 0.1667, 0.1242], ["N", 0.3333, 0.5, 0.1242], ["N", 0.5, 0.8333, 0.1242], ["N", 0.5, 0.3333, 0.1242], ["N", 0.6667, 0.6667, 0.1242], ["N", 0.8333, 1.0, 0.1242], ["N", 0.6667, 0.1667, 0.1242], ["N", 0.8333, 0.5, 0.1242], ["N", 0.0, 0.8333, 0.1242], ["N", 1.0, 0.3333, 0.1242], ["Ga", 0.1667, 0.6667, 0.1659], ["Ga", 0.3333, 1.0, 0.1659], ["Ga", 0.1667, 0.1667, 0.1659], ["Ga", 0.3333, 0.5, 0.1659], ["Ga", 0.5, 0.8333, 0.1659], ["Ga", 0.5, 0.3333, 0.1659], ["Ga", 0.6667, 0.6667, 0.1659], ["Ga", 0.8333, 1.0, 0.1659], ["Ga", 0.6667, 0.1667, 0.1659], ["Ga", 0.8333, 0.5, 0.1659], ["Ga", 0.0, 0.8333, 0.1659], ["Ga", 1.0, 0.3333, 0.1659], ["N", 0.0, 0.5, 0.1795], ["N", 0.1667, 0.8333, 0.1795], ["N", 0.0, 0.0, 0.1795], ["N", 0.1667, 0.3333, 0.1795], ["N", 0.3333, 0.6667, 0.1795], ["N", 0.3333, 0.1667, 0.1795], ["N", 0.5, 0.5, 0.1795], ["N", 0.6667, 0.8333, 0.1795], ["N", 0.5, 0.0, 0.1795], ["N", 0.6667, 0.3333, 0.1795], ["N", 0.8333, 0.6667, 0.1795], ["N", 0.8333, 0.1667, 0.1795], ["Ga", 0.0, 0.5, 0.2212], ["Ga", 0.1667, 0.8333, 0.2212], ["Ga", 0.0, 0.0, 0.2212], ["Ga", 0.1667, 0.3333, 0.2212], ["Ga", 0.3333, 0.6667, 0.2212], ["Ga", 0.3333, 0.1667, 0.2212], ["Ga", 0.5, 0.5, 0.2212], ["Ga", 0.6667, 0.8333, 0.2212], ["Ga", 0.5, 0.0, 0.2212], ["Ga", 0.6667, 0.3333, 0.2212], ["Ga", 0.8333, 0.6667, 0.2212], ["Ga", 0.8333, 0.1667, 0.2212], ["N", 0.1667, 0.6667, 0.2348], ["N", 0.3333, 1.0, 0.2348], ["N", 0.1667, 0.1667, 0.2348], ["N", 0.3333, 0.5, 0.2348], ["N", 0.5, 0.8333, 0.2348], ["N", 0.5, 0.3333, 0.2348], ["N", 0.6667, 0.6667, 0.2348], ["N", 0.8333, 1.0, 0.2348], ["N", 0.6667, 0.1667, 0.2348], ["N", 0.8333, 0.5, 0.2348], ["N", 0.0, 0.8333, 0.2348], ["N", 1.0, 0.3333, 0.2348], ["H", 0.3333, 1.0, 0.2566], ["H", 0.1667, 0.1667, 0.2566], ["H", 0.3333, 0.5, 0.2566], ["H", 0.5, 0.8333, 0.2566], ["H", 0.6667, 0.6667, 0.2566], ["H", 0.6667, 0.1667, 0.2566], ["H", 0.8333, 0.5, 0.2566], ["H", 0.0, 0.8333, 0.2566], ["H", 1.0, 0.3333, 0.2566], ["O", 0.8448, 0.16, 0.6746], ["Si", 0.2576, 0.0132, 0.8281], ["O", 0.1119, 0.812, 0.737], ["Er", 0.0529, 0.1886, 0.6701], ["N", 0.7944, 0.5937, 0.9242], ["N", 0.7915, 0.3051, 0.8478], ["Si", 0.5676, 0.1586, 0.74], ["Er", 0.0216, 0.7916, 0.9302], ["N", 0.1426, 0.599, 0.6823], ["Er", 0.9764, 0.6584, 0.6606], ["Si", 0.7095, 0.5923, 0.7016], ["N", 0.9415, 0.6202, 0.9718], ["Er", 0.999, 0.1049, 0.9245], ["Er", 0.6969, 0.0132, 0.7702], ["N", 0.5073, 0.9719, 0.9575], ["O", 0.0286, 0.4423, 0.8057], ["O", 0.9706, 0.518, 0.8912], ["Er", 0.7018, 0.7414, 0.9122], ["Si", 0.4419, 0.7089, 0.7488], ["Si", 0.4121, 0.3952, 0.8951], ["N", 0.2975, 0.6534, 0.6367], ["O", 0.539, 0.4918, 0.701], ["O", 0.4862, 0.3598, 0.7904], ["Er", 0.0997, 0.2597, 0.7437], ["O", 0.3442, 0.5941, 0.7251], ["Er", 0.7465, 0.4284, 0.8859], ["O", 0.3389, 0.997, 0.9187], ["N", 0.1596, 0.858, 0.6408], ["O", 0.7153, 0.8553, 0.6358], ["Si", 0.3514, 0.8777, 0.9385], ["O", 0.4066, 0.0664, 0.7275], ["Si", 0.0182, 0.8918, 0.8691], ["O", 0.2815, 0.3021, 0.9184], ["Er", 0.2318, 0.6578, 0.8101], ["O", 0.5372, 0.2103, 0.6808], ["O", 0.5123, 0.6372, 0.77], ["O", 0.7793, 0.6543, 0.7334], ["O", 0.4944, 0.7881, 0.6829], ["O", 0.2142, 0.3167, 0.7016], ["O", 0.6011, 0.3222, 0.7384], ["O", 0.6406, 0.3107, 0.6349], ["O", 0.8956, 0.2086, 0.7753], ["O", 0.8922, 0.3979, 0.944], ["O", 0.6661, 0.3761, 0.9645], ["O", 0.3348, 0.3888, 0.8659], ["Si", 0.0575, 0.6369, 0.8691], ["Si", 0.9242, 0.3668, 0.777], ["Er", 0.6755, 0.505, 0.7681], ["N", 0.7683, 0.7495, 0.6834], ["Si", 0.8189, 0.4986, 0.9493], ["N", 0.804, 0.1234, 0.9542], ["Si", 0.641, 0.8992, 0.8444], ["O", 0.1484, 0.0264, 0.6846], ["Er", 0.9723, 0.8755, 0.7171], ["O", 0.0165, 0.4352, 0.7485], ["N", 0.3368, 0.1609, 0.6403], ["O", 0.4937, 0.8601, 0.8592], ["O", 0.6886, 0.545, 0.8588], ["O", 0.5891, 0.8475, 0.7382], ["O", 0.0495, 0.036, 0.6364], ["N", 0.0926, 0.7948, 0.8813], ["Er", 0.3001, 0.9417, 0.766], ["Si", 0.54, 0.6884, 0.8037], ["O", 0.4901, 0.5598, 0.9037], ["O", 0.6607, 0.9181, 0.9135], ["Si", 0.8686, 0.2121, 0.8641], ["O", 0.6578, 0.765, 0.8601], ["N", 0.2928, 0.1095, 0.7986], ["O", 0.6618, 0.8303, 0.9618], ["O", 0.8201, 0.6772, 0.633], ["Er", 0.3356, 0.9005, 0.8766], ["O", 0.5493, 0.5791, 0.6408], ["Si", 0.3232, 0.2533, 0.7809], ["O", 0.4126, 0.0794, 0.8451], ["Si", 0.6545, 0.9603, 0.9456], ["N", 0.159, 0.3762, 0.6431], ["N", 0.9445, 0.9115, 0.8999], ["O", 0.9708, 0.5903, 0.8379], ["Si", 0.8897, 0.4332, 0.8241], ["N", 0.6339, 0.8683, 0.8089], ["O", 0.4368, 0.473, 0.9627], ["Er", 0.3916, 0.2521, 0.7065], ["N", 0.9725, 0.4855, 0.6372], ["O", 0.5096, 0.3262, 0.8984], ["O", 0.7962, 0.5154, 0.6895], ["O", 0.2093, 0.3018, 0.789], ["N", 0.908, 0.2201, 0.8999], ["Si", 0.8259, 0.2463, 0.927], ["N", 0.3945, 0.6101, 0.8232], ["Er", 0.6914, 0.9522, 0.6959], ["Si", 0.4957, 0.1698, 0.6474], ["Si", 0.7352, 0.6869, 0.8426], ["O", 0.0068, 0.9643, 0.9589], ["O", 0.3349, 0.2024, 0.9638], ["O", 0.2163, 0.8261, 0.96], ["Si", 0.7084, 0.7153, 0.6483], ["O", 0.7621, 0.0488, 0.8544], ["O", 0.6703, 0.6473, 0.81], ["O", 0.9436, 0.0496, 0.7265], ["Er", 0.3488, 0.8347, 0.6622], ["N", 0.552, 0.0962, 0.7747], ["O", 0.2111, 0.6575, 0.86], ["O", 0.6818, 0.1304, 0.7232], ["O", 0.0139, 0.2594, 0.8481], ["N", 0.3254, 0.7462, 0.7656], ["N", 0.7991, 0.4066, 0.7917], ["Er", 0.4981, 0.1983, 0.9348], ["O", 0.1527, 0.2976, 0.9628], ["O", 0.2313, 0.8608, 0.8163], ["N", 0.5057, 0.0271, 0.6388], ["O", 0.6819, 0.2317, 0.9139], ["O", 0.8976, 0.8018, 0.8442], ["N", 0.1468, 0.0314, 0.8507], ["Er", 0.1565, 0.6348, 0.7285], ["Si", 0.1374, 0.5215, 0.6491], ["Er", 0.3804, 0.5551, 0.6789], ["O", 0.2858, 0.2212, 0.7474], ["Er", 0.3911, 0.6286, 0.8696], ["O", 0.3418, 0.7694, 0.9149], ["Si", 0.3055, 0.3279, 0.9526], ["Er", 0.181, 0.246, 0.8353], ["Si", 0.1774, 0.0141, 0.6501], ["Er", 0.563, 0.2185, 0.8119], ["Er", 0.7698, 0.3086, 0.6737]]}, "structure_after_r2scan": {"lattice_angstrom": [[9.567, 5.524, 0.0], [-9.567, 5.524, 0.0], [0.0, 0.0, 46.963]], "sites_fractional": [["Ga", 0.9963, 0.5014, 0.5967], ["Ga", 0.1689, 0.8358, 0.5995], ["Ga", 0.0063, 0.0058, 0.5972], ["Ga", 0.171, 0.3427, 0.6021], ["Ga", 0.3323, 0.6668, 0.5976], ["Ga", 0.3328, 0.1702, 0.5987], ["Ga", 0.5067, 0.5122, 0.6], ["Ga", 0.6706, 0.8396, 0.5976], ["Ga", 0.4997, 0.0005, 0.5991], ["Ga", 0.6674, 0.3357, 0.5972], ["Ga", 0.835, 0.6706, 0.594], ["Ga", 0.8366, 0.1729, 0.5905], ["N", 0.165, 0.6701, 0.5832], ["N", 0.3339, 0.0033, 0.5838], ["N", 0.17, 0.1764, 0.5848], ["N", 0.3376, 0.5012, 0.5847], ["N", 0.5029, 0.8362, 0.5845], ["N", 0.5008, 0.3405, 0.5856], ["N", 0.668, 0.6725, 0.583], ["N", 0.8386, 0.0055, 0.584], ["N", 0.6673, 0.1685, 0.5832], ["N", 0.83, 0.5005, 0.5828], ["N", 0.0033, 0.8388, 0.5835], ["N", 0.0051, 0.3376, 0.5833], ["Ga", 0.1669, 0.6683, 0.5424], ["Ga", 0.3327, 0.9999, 0.5428], ["Ga", 0.1682, 0.1695, 0.5431], ["Ga", 0.334, 0.4995, 0.5432], ["Ga", 0.4998, 0.8336, 0.5428], ["Ga", 0.4992, 0.3347, 0.5432], ["Ga", 0.6654, 0.6664, 0.5419], ["Ga", 0.8341, 0.999, 0.5416], ["Ga", 0.6646, 0.1663, 0.5415], ["Ga", 0.8329, 0.4995, 0.5417], ["Ga", 0.002, 0.8345, 0.5422], ["Ga", 0.0034, 0.3357, 0.5417], ["N", 0.0, 0.5, 0.5285], ["N", 0.1667, 0.8333, 0.5285], ["N", 0.0, 0.0, 0.5285], ["N", 0.1667, 0.3333, 0.5285], ["N", 0.3333, 0.6667, 0.5285], ["N", 0.3333, 0.1667, 0.5285], ["N", 0.5, 0.5, 0.5285], ["N", 0.6667, 0.8333, 0.5285], ["N", 0.5, 0.0, 0.5285], ["N", 0.6667, 0.3333, 0.5285], ["N", 0.8333, 0.6667, 0.5285], ["N", 0.8333, 0.1667, 0.5285], ["Ga", 0.0, 0.5, 0.4868], ["Ga", 0.1667, 0.8333, 0.4868], ["Ga", 0.0, 0.0, 0.4868], ["Ga", 0.1667, 0.3333, 0.4868], ["Ga", 0.3333, 0.6667, 0.4868], ["Ga", 0.3333, 0.1667, 0.4868], ["Ga", 0.5, 0.5, 0.4868], ["Ga", 0.6667, 0.8333, 0.4868], ["Ga", 0.5, 0.0, 0.4868], ["Ga", 0.6667, 0.3333, 0.4868], ["Ga", 0.8333, 0.6667, 0.4868], ["Ga", 0.8333, 0.1667, 0.4868], ["N", 0.1667, 0.6667, 0.4732], ["N", 0.3333, 1.0, 0.4732], ["N", 0.1667, 0.1667, 0.4732], ["N", 0.3333, 0.5, 0.4732], ["N", 0.5, 0.8333, 0.4732], ["N", 0.5, 0.3333, 0.4732], ["N", 0.6667, 0.6667, 0.4732], ["N", 0.8333, 1.0, 0.4732], ["N", 0.6667, 0.1667, 0.4732], ["N", 0.8333, 0.5, 0.4732], ["N", 0.0, 0.8333, 0.4732], ["N", 1.0, 0.3333, 0.4732], ["Ga", 0.1667, 0.6667, 0.4315], ["Ga", 0.3333, 1.0, 0.4315], ["Ga", 0.1667, 0.1667, 0.4315], ["Ga", 0.3333, 0.5, 0.4315], ["Ga", 0.5, 0.8333, 0.4315], ["Ga", 0.5, 0.3333, 0.4315], ["Ga", 0.6667, 0.6667, 0.4315], ["Ga", 0.8333, 1.0, 0.4315], ["Ga", 0.6667, 0.1667, 0.4315], ["Ga", 0.8333, 0.5, 0.4315], ["Ga", 0.0, 0.8333, 0.4315], ["Ga", 1.0, 0.3333, 0.4315], ["N", 0.0, 0.5, 0.4179], ["N", 0.1667, 0.8333, 0.4179], ["N", 0.0, 0.0, 0.4179], ["N", 0.1667, 0.3333, 0.4179], ["N", 0.3333, 0.6667, 0.4179], ["N", 0.3333, 0.1667, 0.4179], ["N", 0.5, 0.5, 0.4179], ["N", 0.6667, 0.8333, 0.4179], ["N", 0.5, 0.0, 0.4179], ["N", 0.6667, 0.3333, 0.4179], ["N", 0.8333, 0.6667, 0.4179], ["N", 0.8333, 0.1667, 0.4179], ["Ga", 0.0, 0.5, 0.3762], ["Ga", 0.1667, 0.8333, 0.3762], ["Ga", 0.0, 0.0, 0.3762], ["Ga", 0.1667, 0.3333, 0.3762], ["Ga", 0.3333, 0.6667, 0.3762], ["Ga", 0.3333, 0.1667, 0.3762], ["Ga", 0.5, 0.5, 0.3762], ["Ga", 0.6667, 0.8333, 0.3762], ["Ga", 0.5, 0.0, 0.3762], ["Ga", 0.6667, 0.3333, 0.3762], ["Ga", 0.8333, 0.6667, 0.3762], ["Ga", 0.8333, 0.1667, 0.3762], ["N", 0.1667, 0.6667, 0.3626], ["N", 0.3333, 1.0, 0.3626], ["N", 0.1667, 0.1667, 0.3626], ["N", 0.3333, 0.5, 0.3626], ["N", 0.5, 0.8333, 0.3626], ["N", 0.5, 0.3333, 0.3626], ["N", 0.6667, 0.6667, 0.3626], ["N", 0.8333, 1.0, 0.3626], ["N", 0.6667, 0.1667, 0.3626], ["N", 0.8333, 0.5, 0.3626], ["N", 0.0, 0.8333, 0.3626], ["N", 1.0, 0.3333, 0.3626], ["H", 0.3333, 1.0, 0.3409], ["H", 0.1667, 0.1667, 0.3409], ["H", 0.3333, 0.5, 0.3409], ["H", 0.5, 0.8333, 0.3409], ["H", 0.6667, 0.6667, 0.3409], ["H", 0.6667, 0.1667, 0.3409], ["H", 0.8333, 0.5, 0.3409], ["H", 0.0, 0.8333, 0.3409], ["H", 1.0, 0.3333, 0.3409], ["Ga", 0.9896, 0.5102, 0.9986], ["Ga", 0.1682, 0.8287, 0.9971], ["Ga", 0.9984, 0.9902, 0.9962], ["Ga", 0.1571, 0.3271, 0.0005], ["Ga", 0.3338, 0.6634, 0.0074], ["Ga", 0.3289, 0.1639, 0.0024], ["Ga", 0.4983, 0.4951, 0.9996], ["Ga", 0.6691, 0.8281, 0.0023], ["Ga", 0.5006, 0.9941, 0.9974], ["Ga", 0.663, 0.3325, 0.0022], ["Ga", 0.8454, 0.6598, 0.0009], ["Ga", 0.8299, 0.1625, 0.9952], ["N", 0.167, 0.6651, 0.0134], ["N", 0.3348, 0.9967, 0.012], ["N", 0.1591, 0.1602, 0.0137], ["N", 0.3294, 0.4943, 0.0143], ["N", 0.5004, 0.8309, 0.0148], ["N", 0.4957, 0.3302, 0.015], ["N", 0.6706, 0.6594, 0.0124], ["N", 0.837, 0.0007, 0.0125], ["N", 0.6642, 0.1618, 0.0119], ["N", 0.8247, 0.4889, 0.0178], ["N", 0.0068, 0.8335, 0.0136], ["N", 0.9928, 0.3361, 0.0105], ["Ga", 0.1644, 0.6667, 0.0556], ["Ga", 0.3337, 0.999, 0.0544], ["Ga", 0.1645, 0.1645, 0.055], ["Ga", 0.3328, 0.4974, 0.0561], ["Ga", 0.5015, 0.8353, 0.0563], ["Ga", 0.5001, 0.3332, 0.0558], ["Ga", 0.6678, 0.6649, 0.0548], ["Ga", 0.8361, 0.002, 0.0542], ["Ga", 0.6671, 0.166, 0.0541], ["Ga", 0.8323, 0.4988, 0.0572], ["Ga", 0.0015, 0.8348, 0.0547], ["Ga", 0.9973, 0.3336, 0.0536], ["N", 0.0, 0.5, 0.0689], ["N", 0.1667, 0.8333, 0.0689], ["N", 0.0, 0.0, 0.0689], ["N", 0.1667, 0.3333, 0.0689], ["N", 0.3333, 0.6667, 0.0689], ["N", 0.3333, 0.1667, 0.0689], ["N", 0.5, 0.5, 0.0689], ["N", 0.6667, 0.8333, 0.0689], ["N", 0.5, 0.0, 0.0689], ["N", 0.6667, 0.3333, 0.0689], ["N", 0.8333, 0.6667, 0.0689], ["N", 0.8333, 0.1667, 0.0689], ["Ga", 0.0, 0.5, 0.1106], ["Ga", 0.1667, 0.8333, 0.1106], ["Ga", 0.0, 0.0, 0.1106], ["Ga", 0.1667, 0.3333, 0.1106], ["Ga", 0.3333, 0.6667, 0.1106], ["Ga", 0.3333, 0.1667, 0.1106], ["Ga", 0.5, 0.5, 0.1106], ["Ga", 0.6667, 0.8333, 0.1106], ["Ga", 0.5, 0.0, 0.1106], ["Ga", 0.6667, 0.3333, 0.1106], ["Ga", 0.8333, 0.6667, 0.1106], ["Ga", 0.8333, 0.1667, 0.1106], ["N", 0.1667, 0.6667, 0.1242], ["N", 0.3333, 1.0, 0.1242], ["N", 0.1667, 0.1667, 0.1242], ["N", 0.3333, 0.5, 0.1242], ["N", 0.5, 0.8333, 0.1242], ["N", 0.5, 0.3333, 0.1242], ["N", 0.6667, 0.6667, 0.1242], ["N", 0.8333, 1.0, 0.1242], ["N", 0.6667, 0.1667, 0.1242], ["N", 0.8333, 0.5, 0.1242], ["N", 0.0, 0.8333, 0.1242], ["N", 1.0, 0.3333, 0.1242], ["Ga", 0.1667, 0.6667, 0.1659], ["Ga", 0.3333, 1.0, 0.1659], ["Ga", 0.1667, 0.1667, 0.1659], ["Ga", 0.3333, 0.5, 0.1659], ["Ga", 0.5, 0.8333, 0.1659], ["Ga", 0.5, 0.3333, 0.1659], ["Ga", 0.6667, 0.6667, 0.1659], ["Ga", 0.8333, 1.0, 0.1659], ["Ga", 0.6667, 0.1667, 0.1659], ["Ga", 0.8333, 0.5, 0.1659], ["Ga", 0.0, 0.8333, 0.1659], ["Ga", 1.0, 0.3333, 0.1659], ["N", 0.0, 0.5, 0.1795], ["N", 0.1667, 0.8333, 0.1795], ["N", 0.0, 0.0, 0.1795], ["N", 0.1667, 0.3333, 0.1795], ["N", 0.3333, 0.6667, 0.1795], ["N", 0.3333, 0.1667, 0.1795], ["N", 0.5, 0.5, 0.1795], ["N", 0.6667, 0.8333, 0.1795], ["N", 0.5, 0.0, 0.1795], ["N", 0.6667, 0.3333, 0.1795], ["N", 0.8333, 0.6667, 0.1795], ["N", 0.8333, 0.1667, 0.1795], ["Ga", 0.0, 0.5, 0.2212], ["Ga", 0.1667, 0.8333, 0.2212], ["Ga", 0.0, 0.0, 0.2212], ["Ga", 0.1667, 0.3333, 0.2212], ["Ga", 0.3333, 0.6667, 0.2212], ["Ga", 0.3333, 0.1667, 0.2212], ["Ga", 0.5, 0.5, 0.2212], ["Ga", 0.6667, 0.8333, 0.2212], ["Ga", 0.5, 0.0, 0.2212], ["Ga", 0.6667, 0.3333, 0.2212], ["Ga", 0.8333, 0.6667, 0.2212], ["Ga", 0.8333, 0.1667, 0.2212], ["N", 0.1667, 0.6667, 0.2348], ["N", 0.3333, 1.0, 0.2348], ["N", 0.1667, 0.1667, 0.2348], ["N", 0.3333, 0.5, 0.2348], ["N", 0.5, 0.8333, 0.2348], ["N", 0.5, 0.3333, 0.2348], ["N", 0.6667, 0.6667, 0.2348], ["N", 0.8333, 1.0, 0.2348], ["N", 0.6667, 0.1667, 0.2348], ["N", 0.8333, 0.5, 0.2348], ["N", 0.0, 0.8333, 0.2348], ["N", 1.0, 0.3333, 0.2348], ["H", 0.3333, 1.0, 0.2566], ["H", 0.1667, 0.1667, 0.2566], ["H", 0.3333, 0.5, 0.2566], ["H", 0.5, 0.8333, 0.2566], ["H", 0.6667, 0.6667, 0.2566], ["H", 0.6667, 0.1667, 0.2566], ["H", 0.8333, 0.5, 0.2566], ["H", 0.0, 0.8333, 0.2566], ["H", 1.0, 0.3333, 0.2566], ["O", 0.8465, 0.1462, 0.6747], ["Si", 0.2668, 0.0035, 0.8253], ["O", 0.1209, 0.7999, 0.7351], ["Er", 0.055, 0.181, 0.6698], ["N", 0.8035, 0.589, 0.9222], ["N", 0.7957, 0.3024, 0.846], ["Si", 0.5706, 0.1526, 0.739], ["Er", 0.0236, 0.788, 0.9286], ["N", 0.1475, 0.5916, 0.6818], ["Er", 0.9761, 0.6413, 0.661], ["Si", 0.7097, 0.5808, 0.7014], ["N", 0.9433, 0.6214, 0.9709], ["Er", 0.9461, 0.0598, 0.9219], ["Er", 0.706, 0.0029, 0.7693], ["N", 0.5106, 0.9708, 0.9562], ["O", 0.0355, 0.4342, 0.8038], ["O", 0.9796, 0.5112, 0.8889], ["Er", 0.7137, 0.7201, 0.9051], ["Si", 0.4506, 0.704, 0.7477], ["Si", 0.4218, 0.3956, 0.8931], ["N", 0.3004, 0.6458, 0.6362], ["O", 0.5385, 0.4814, 0.7002], ["O", 0.4941, 0.3525, 0.7903], ["Er", 0.1026, 0.2431, 0.7437], ["O", 0.3555, 0.5923, 0.7233], ["Er", 0.7585, 0.4255, 0.8844], ["O", 0.3535, 0.0055, 0.9161], ["N", 0.1563, 0.8452, 0.6409], ["O", 0.7193, 0.8476, 0.6357], ["Si", 0.3572, 0.8848, 0.937], ["O", 0.407, 0.064, 0.7279], ["Si", 0.0302, 0.8872, 0.866], ["O", 0.306, 0.3003, 0.9177], ["Er", 0.2368, 0.6502, 0.8085], ["O", 0.5266, 0.1962, 0.681], ["O", 0.5257, 0.6355, 0.7684], ["O", 0.7819, 0.641, 0.733], ["O", 0.4994, 0.7798, 0.6807], ["O", 0.2104, 0.3009, 0.7017], ["O", 0.6062, 0.3173, 0.7377], ["O", 0.6384, 0.2981, 0.6358], ["O", 0.8992, 0.2, 0.7728], ["O", 0.8982, 0.3979, 0.9439], ["O", 0.6684, 0.3758, 0.9633], ["O", 0.3387, 0.3851, 0.8644], ["Si", 0.0669, 0.632, 0.8671], ["Si", 0.9308, 0.3592, 0.7751], ["Er", 0.6812, 0.4944, 0.7677], ["N", 0.7656, 0.7389, 0.6837], ["Si", 0.8229, 0.4968, 0.9486], ["N", 0.8022, 0.1215, 0.9544], ["Si", 0.6473, 0.8977, 0.8428], ["O", 0.1399, 0.0101, 0.6846], ["Er", 0.9773, 0.8622, 0.7171], ["O", 0.0254, 0.4264, 0.7468], ["N", 0.3318, 0.1492, 0.6402], ["O", 0.5014, 0.8548, 0.8588], ["O", 0.7176, 0.5722, 0.8632], ["O", 0.5947, 0.846, 0.7364], ["O", 0.0483, 0.0287, 0.6364], ["N", 0.1023, 0.7902, 0.8791], ["Er", 0.307, 0.9279, 0.7644], ["Si", 0.5478, 0.6831, 0.8024], ["O", 0.495, 0.5603, 0.901], ["O", 0.7056, 0.9179, 0.9162], ["Si", 0.8718, 0.211, 0.8633], ["O", 0.6711, 0.769, 0.8577], ["N", 0.3093, 0.0968, 0.7951], ["O", 0.6486, 0.8234, 0.9644], ["O", 0.8231, 0.6685, 0.6335], ["Er", 0.343, 0.8966, 0.8755], ["O", 0.5508, 0.5732, 0.6406], ["Si", 0.3307, 0.2448, 0.7809], ["O", 0.4218, 0.0645, 0.8421], ["Si", 0.6579, 0.9539, 0.9466], ["N", 0.1596, 0.367, 0.6427], ["N", 0.9462, 0.8968, 0.896], ["O", 0.9811, 0.5856, 0.8357], ["Si", 0.8972, 0.4277, 0.8222], ["N", 0.6422, 0.8637, 0.8073], ["O", 0.4431, 0.4671, 0.9621], ["Er", 0.3918, 0.2475, 0.7068], ["N", 0.9801, 0.4836, 0.6361], ["O", 0.5246, 0.3315, 0.8937], ["O", 0.7927, 0.5014, 0.6885], ["O", 0.2098, 0.2815, 0.7905], ["N", 0.9023, 0.2149, 0.8993], ["Si", 0.8276, 0.2458, 0.9272], ["N", 0.4008, 0.606, 0.8212], ["Er", 0.6939, 0.9359, 0.6944], ["Si", 0.4909, 0.1582, 0.6475], ["Si", 0.7516, 0.6934, 0.8409], ["O", 0.9943, 0.9513, 0.9574], ["O", 0.3362, 0.1954, 0.9632], ["O", 0.2186, 0.8339, 0.9578], ["Si", 0.711, 0.7071, 0.6485], ["O", 0.7671, 0.048, 0.8527], ["O", 0.6756, 0.6374, 0.8098], ["O", 0.9515, 0.0319, 0.7292], ["Er", 0.347, 0.8216, 0.6619], ["N", 0.5646, 0.0867, 0.7725], ["O", 0.2212, 0.6541, 0.8581], ["O", 0.6806, 0.1316, 0.7184], ["O", 0.019, 0.2569, 0.8481], ["N", 0.3319, 0.736, 0.7647], ["N", 0.8066, 0.4001, 0.7896], ["Er", 0.4979, 0.2102, 0.9316], ["O", 0.1595, 0.3005, 0.9616], ["O", 0.2342, 0.8486, 0.8135], ["N", 0.4989, 0.0142, 0.6387], ["O", 0.6854, 0.2375, 0.9142], ["O", 0.9142, 0.8064, 0.8394], ["N", 0.1593, 0.0277, 0.8479], ["Er", 0.1653, 0.6244, 0.7278], ["Si", 0.1404, 0.5135, 0.6488], ["Er", 0.3877, 0.5511, 0.6783], ["O", 0.2969, 0.2289, 0.7472], ["Er", 0.3964, 0.6243, 0.8667], ["O", 0.35, 0.7755, 0.9137], ["Si", 0.3092, 0.3233, 0.9519], ["Er", 0.1825, 0.2379, 0.836], ["Si", 0.173, 0.0012, 0.6504], ["Er", 0.5662, 0.2052, 0.8094], ["Er", 0.7526, 0.2811, 0.679]]}, "definitions": "The barrier for holes is the channel's valence edge less the insulator's, and that for electrons is the insulator's conduction edge less the channel's. By our own rule, the glass's valence edge passes over one filled level for every 20 anions, which in oxides usually puts it 0.2 to 0.7 eV under the highest, and with nitrogen can put it further. Its conduction edge passes over up to as many empty levels that are spread over fewer than ten atoms.", "run_times": ["r²SCAN and HSE06 on the channel's crystal in our DFT code (4 atoms): 11 s on 16 vCPUs (Intel Xeon).", "melt, quench and vibrations of the glass with PET-MAD, 6 runs (111 atoms): 988 to 1,583 s each on 4 vCPUs (AMD EPYC, Intel Xeon).", "r²SCAN relaxation of the glass in our DFT code, 6 runs (111 atoms): 301 to 772 s each on 16 vCPUs (Intel Xeon).", "levels of the glass in our DFT code, once with HSE06 and twice with dielectric-dependent PBE0, 6 runs (111 atoms): 330 to 475 s each on 16 vCPUs (Intel Xeon).", "melt and quench of the insulator on the channel with PET-MAD, 10 runs (292 atoms): 829 to 1,209 s each on 16 vCPUs (AMD EPYC, Intel Xeon).", "r²SCAN relaxation of the stack in our DFT code, 10 runs (382 atoms): 463 to 908 s each on 16 vCPUs (Intel Xeon)."]}